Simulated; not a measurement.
{"formula": "CaBiO3", "space_group": "R3", "property": "electronic permittivity and Born charges", "method": {"name": "HSE06 perturbation theory, with the ions held, on the structure from r²SCAN", "program": "dft", "known_error": "In our tests of HSE06 on 19 crystals without moments, the electronic permittivity was typically 2% from the measured one, and at worst 35% too low."}, "notes": ["The indices and the reflectance, at normal incidence, hold well below the gap and above the vibrations, and the polarisability is by Clausius and Mossotti's relation. A single permittivity is a mean over directions, and the single index and the reflectance follow from the mean electronic permittivity. The principal indices are listed lowest first, and the birefringence is their spread.", "Tensors have x along a and y in the plane of a and b, and a Born tensor is that of the atom at its site's listed position, with a row for each direction of the field. An element's sites are numbered in the structure's order.", "The structure's stability wasn't tested in HSE06.", "The values leave out spin–orbit coupling.", "The remaining notes are on the crystal's structure and ground state.", "The gap in r²SCAN is typically 20 to 30% too narrow, by our tests."], "values": {"electronic_permittivity": 4.39, "refractive_index": 2.1, "principal_refractive_indices": [2.086, 2.086, 2.116], "birefringence": 0.03, "reflectance_below_the_gap": 0.125, "electronic_polarisability_Å3_per_formula_unit": 9.38, "electronic_permittivity_tensor": [[4.35, 0, 0], [0, 4.35, 0], [0, 0, 4.48]], "born_charges_e": [{"site": "Ca1", "mean": 2.45, "tensor": [[2.61, 0.2, 0], [-0.2, 2.61, 0], [0, 0, 2.13]]}, {"site": "Ca2", "mean": 2.64, "tensor": [[2.79, -0.38, 0], [0.38, 2.79, 0], [0, 0, 2.33]]}, {"site": "Bi1", "mean": 4.32, "tensor": [[4.22, 0.34, 0], [-0.34, 4.22, 0], [0, 0, 4.52]]}, {"site": "Bi2", "mean": 4.46, "tensor": [[4.02, -0.38, 0], [0.38, 4.02, 0], [0, 0, 5.36]]}, {"site": "O1", "mean": -2.36, "tensor": [[-2.66, 0.37, 0.61], [0.24, -2.34, -0.53], [0.81, -0.5, -2.07]]}, {"site": "O2", "mean": -2.27, "tensor": [[-2.5, 0.09, 0.46], [0.08, -1.6, 0.22], [0.15, 0.25, -2.7]]}]}, "structure": {"cell": {"a": 5.881, "c": 14.836}, "sites": [["Ca", "3a", 0, 0, 0], ["Ca", "3a", 0, 0, 0.2218], ["Bi", "3a", 0, 0, 0.5028], ["Bi", "3a", 0, 0, 0.7159], ["O", "9b", 0.0677, 0.3403, 0.7813], ["O", "9b", 0.0711, 0.6801, 0.2821]], "relaxed_in": "r²SCAN", "starting_structure": "a calculated one from the Open Quantum Materials Database"}, "ground_state": {"method": "r²SCAN", "program": "dft", "energy_above_hull_meV_per_atom": 0, "magnetic_order": "none"}, "run_times": {"this_property": ["HSE06 single point (10 atoms, 3×3×3 k-mesh): 10 s on 16 vCPUs (AMD EPYC).", "HSE06 DFPT permittivity and Born charges with their ground state (10 atoms, 3×3×3 k-mesh, 4×4×4 k-mesh for the field's response in a reduced basis, 8×8×8 k-mesh for the sum of the electric susceptibility, 2×2×2 k-mesh for the exact exchange in that response): 6.8 min on 16 vCPUs (AMD EPYC).", "Together these used 1.9 vCPU-hours."]}}